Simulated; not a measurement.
{"formula": "GeIrS", "space_group": "P2_1/c", "property": "band gap under pressure", "method": {"name": "r²SCAN, from cells of slightly less and more volume with the shape and atoms relaxed, at 0 K", "program": "dft", "known_error": "In our tests of r²SCAN on nine mostly stiff crystals without moments, the gap's dE/d ln V was on average 1.0 eV from the measured one and its dE/dP 7 meV per GPa, though a soft crystal's error per GPa can be many times that."}, "notes": ["The slopes leave out spin–orbit coupling, which can change them."], "caution": "Some of these results are doubtful; see the notes after them.", "values": {"gap_slope_with_pressure_meV_per_GPa": 1.7, "gap_slope_with_log_volume_eV": -0.26, "least_direct_gap_slope_with_log_volume_eV": -2.52, "hydrostatic_bulk_modulus_GPa": 156}, "structure": {"cell": {"a": 5.955, "b": 5.985, "c": 6.099, "beta": 112.92}, "sites": [["Ge", "4e", 0.1631, 0.1347, 0.3194], ["Ir", "4e", 0.2376, 0.5028, 0.2111], ["S", "4e", 0.3406, 0.6169, 0.6289]], "relaxed_in": "r²SCAN", "starting_structure": "a guess, made by putting other elements into a known structure and scaling its cell"}, "ground_state": {"method": "r²SCAN", "program": "dft", "energy_above_hull_meV_per_atom": 0, "band_gap_eV": 1.0, "band_gap_with_spin_orbit_eV": 0.98, "magnetic_order": "none"}, "notes_on_the_results": {"notes": ["With 2% less and more volume (steps of 0.02 in ln V), and the shape and atoms relaxed, the pressure changes by +3.26 and −2.97 GPa, which is a bulk modulus of 156 GPa. Each 1% of volume changes a by 0.37%, b by 0.29% and c by 0.30%, and the angles too.", "The r²SCAN gap changes by +5 meV when squeezed and by −6 meV when stretched, so dE/d ln V is −0.26 eV and dE/dP is 1.7 meV per GPa.", "The least direct gap changes by +51 meV when squeezed and by −50 meV when stretched, so its dE/d ln V is −2.52 eV and its dE/dP is 16.2 meV per GPa.", "A slope of under 1 eV in the volume is within the method's error, so even its sign is unsure.", "The remaining notes are on the crystal's structure and ground state.", "At its size, the gap in r²SCAN is typically 20 to 40% too narrow, by our tests, and can be under half the real one."]}, "run_times": {"this_property": ["r²SCAN relaxation in a fixed cell, 7 runs (12 atoms, 192 k-points): from 9 s (1 step) to 24 s (6 steps) on 16 vCPUs (AMD EPYC), summing to 1.9 min.", "r²SCAN single point with band energies, 3 runs (12 atoms, 48 k-points): from 15 s to 20 s (both of those: bands at 59 k-points) on 4 vCPUs (AMD EPYC), summing to 54 s.", "Together these used 34 vCPU-minutes."]}}